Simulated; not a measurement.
{"formula": "Cu(OH)F", "space_group": "P2_1/c", "property": "refractive index and optical absorption", "method": {"name": "r²SCAN+rVV10 by independent particles, moved to HSE06's gap, without excitons, local fields, phonons or spin–orbit coupling", "program": "dft", "known_error": "We have no test on magnets, and in our tests on 54 other crystals with direct gaps over 1.2 eV, it missed the refractive index measured below the gap by 3% on average."}, "notes": ["The onsets share the error of HSE06's gap. In our tests on nine magnetic oxides of copper, HSE06's gap was always wider than the measured one, by 1.4 eV on average.", "Coordinates of k are in the reciprocal axes of the conventional cell.", "The remaining notes are on the crystal's structure and ground state.", "Without a U, the gap in r²SCAN+rVV10 of a compound with moments on an open d shell can be several times too narrow.", "r²SCAN+rVV10 can choose the wrong magnetic order, or give one to a crystal that really has none."], "caution": "Some of these results are doubtful; see the notes after them.", "values": {"refractive_index_at_long_wavelengths": 1.68, "electronic_permittivity": 2.81, "refractive_index_at_589_nm": 1.7, "refractive_index_at_589_nm_by_polarisation": {"at 4° from a": 1.64, "along b": 1.73, "nearly perpendicular to the ab plane": 1.74}, "birefringence_at_long_wavelengths": 0.083, "birefringence_at_589_nm": 0.096, "abbe_number": 32, "onset_of_direct_absorption_at_1_per_μm_eV": 4.33, "onset_above_band_gap_eV": 0.07, "onset_of_direct_absorption_at_10_per_μm_eV": 4.59, "direct_absorption_at_589_nm_per_μm": 0, "efficiency_of_an_ideal_solar_cell_0.5_μm_thick_by_direct_absorption_percent": 0.0}, "structure": {"cell": {"a": 5.039, "b": 6.309, "c": 5.291, "beta": 113.61}, "sites": [["Cu", "4e", 0.01, 0.1208, 0.2428], ["O", "4e", 0.174, 0.6383, 0.6613], ["H", "4e", 0.3891, 0.6368, 0.7494], ["F", "4e", 0.2722, 0.1127, 0.6275]], "relaxed_in": "r²SCAN+rVV10", "starting_structure": "a measured one from the Crystallography Open Database"}, "ground_state": {"method": "r²SCAN+rVV10", "program": "dft", "energy_above_hull_meV_per_atom": 5, "magnetic_order": "antiferromagnetic"}, "notes_on_the_results": {"notes": ["Every transition is moved up by 2.78 eV, which makes the least direct gap 4.29 eV, as in HSE06. The band gap in HSE06 is 4.26 eV, and without phonons nothing is absorbed between the two.", "The transition across r²SCAN+rVV10's least direct gap, at the zone-boundary point k = (0.5, 0, −0.5), is forbidden or nearly so: its Kane energy 2|p|²/m is under 0.01 eV. No transition at that point up to 3.0 eV higher has a mean Kane energy of 1 eV.", "Some polarisation reaches 1 per μm at 4.31 eV, and at 4.45 eV all of them do, a spread of 0.14 eV. The first polarisation lies along b and the last nearly perpendicular to the bc plane, 90° apart.", "Up to 11 eV, the mean ε₂, smoothed, has 5 peaks, of which the lowest in energy and the most prominent are 1.2 at 4.7 eV, 2.0 at 5.6 eV, 0.90 at 6.3 eV and 2.3 at 8.1 eV.", "The shift exceeds the gap that it corrects, so the strength of the absorption near the edge is uncertain. Where that absorption is strong, the index is uncertain too, even at long wavelengths. In a magnet one shift for all transitions is crude, and those within an ion's own shell, which colour many such crystals, are missing. Local fields would lower the index and the absorption most for light polarised perpendicular to its layers. In our tests on four layered semiconductors, that index less the one within the layers was 0.2 to 0.6 too high, so a large birefringence may be half the real one, and a small one many times too small or of the wrong sign.", "The remaining notes are on the crystal's structure and ground state.", "The crystal lies 5 meV per atom above another structure of this formula, one from our own calculations in space group P2_12_12_1."]}, "run_times": {"this_property": ["HSE06 single point with band energies (16 atoms, 48 k-points, bands at 6 k-points, spin-polarised): 57 s on 16 vCPUs (AMD EPYC).", "r²SCAN+rVV10 single point with independent-particle optics, 2 runs (16 atoms, 240 k-points, spin-polarised): 48 s (1 k-point for the optics, 22 empty bands) and 4.4 min (39 empty bands) on 16 vCPUs (AMD EPYC).", "Together these used 98 vCPU-minutes."]}}